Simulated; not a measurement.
{"formula": "Li2CoCl4", "space_group": "P2/m", "property": "magnetic ordering temperature, exchange couplings and magnons", "method": {"name": "r²SCAN+U (U = 2.3 eV on Co) fit to collinear orders' energies, with a classical Monte Carlo", "program": "The DFT code and UppASD 6.0.2", "known_error": "On oxides and fluorides with a U it was mostly too low, and came within a quarter of the measured ordering temperature for 7 of 9 in our first test but only 1 of 11 in a second, where it gave 0.1 to 2 times the measured one, and it was far too high for a ferromagnetic iodide."}, "notes": ["The couplings are from the energies of collinear orders, with the relaxed crystal held. 15 runs were made, in cells of up to 28 atoms. The k-meshes have 24 to 40 points.", "The magnons are from linear spin-wave theory without anisotropy.", "The Curie–Weiss temperature is much rougher than an ordering temperature, and can have the wrong sign where couplings compete.", "A coupling's neighbours are the number of such pairs that an atom of its first site has, on average.", "With the same couplings, quantum spins S would have mean-field and Curie–Weiss temperatures (S + 1)/S times as large as these classical ones.", "With a U the couplings and magnons may still be too strong. Classical spins order too low, which can hide that in the temperature.", "The remaining notes are on the crystal's structure and ground state.", "In our tests on five chlorides and bromides, the gap in r²SCAN with a U was up to 1.5 eV too narrow.", "r²SCAN+U can choose the wrong magnetic order, or give one to a crystal that really has none.", "With a U, an order of the d orbitals can distort a crystal far more than it really does."], "values": {"neel_temperature_K": 10, "mean_field_temperature_K": 18, "curie_weiss_temperature_K": 7.6, "model_keeps_the_order": true, "magnon_bandwidth_meV": 5.4, "fastest_magnon_speed_km_per_s": 0.91, "slowest_magnon_speed_km_per_s": 0.35, "mean_spins_with_what_they_induce_μB": {"Co": 3.0}, "chief_couplings": [{"pair": "Co–Co", "distance_Å": 3.6, "neighbours": 2, "spins": "parallel", "J_meV": 1.71}, {"pair": "Co–Co", "distance_Å": 7.22, "neighbours": 4, "spins": "opposed", "J_meV": -0.17}, {"pair": "Co–Co", "distance_Å": 7.25, "neighbours": 4, "spins": "opposed", "J_meV": -0.15}, {"pair": "Co–Co", "distance_Å": 7.25, "neighbours": 2, "spins": "parallel", "J_meV": -0.08}]}, "structure": {"cell": {"a": 6.261, "b": 3.597, "c": 6.296, "beta": 109.55}, "sites": [["Li", "1a", 0, 0, 0], ["Li", "1g", 0.5, 0, 0.5], ["Co", "1e", 0.5, 0.5, 0], ["Cl", "2m", 0.2692, 0, 0.7669], ["Cl", "2n", 0.2608, 0.5, 0.2391]], "relaxed_in": "r²SCAN+U (U = 2.3 eV on Co)", "starting_structure": "a calculated one from the Materials Project"}, "measured": ["The measured magnetic order is antiferromagnetic, with ferromagnetic chains coupled antiferromagnetically, at 3.5 K, by neutron diffraction, on a powder (Riedel et al., arXiv:2307.06899, 2023).", "The measured Néel temperature is 6.8 K, by magnetic susceptibility, on a powder (Riedel et al., arXiv:2307.06899, 2023).", "A real order can be non-collinear, or repeat over a longer distance than any of the few arrangements that are calculated."], "ground_state": {"method": "r²SCAN+U", "program": "dft", "energy_above_hull_meV_per_atom": 0, "magnetic_order": "antiferromagnetic"}, "notes_on_the_results": {"notes": ["They are fitted to E = −Σ J e·e over pairs of unit vectors, so a positive J favours parallel spins. There are 6 couplings, out to 7.3 Å, which take in those of longer bonds. Of the couplings, 2 are too small to tell from none, and taken as none. The fit has no separate term for one bond within that reach. The fit misses the energies by 0.03 meV per spin, where those energies span 4.7 meV per spin.", "All of one atom's couplings add up to: Co +4.58 meV. In such a sum each counts as positive where it favours this order. In the model, parallel spins lie 1.3 meV per spin above this order, with the structure held.", "In the model this order is stable against every small turn, so no spiral, canting or other order lies lower.", "The remaining notes are on the crystal's structure and ground state.", "The crystal's structure is within 0.1 Å of space group Cmmm.", "The crystal's relaxation began in space group Cmmm with 7 atoms in the primitive cell, and didn't keep that symmetry."]}, "run_times": {"this_property": ["r²SCAN+U single point, 2 runs (14 atoms, 40 k-points, spin-polarised): 14 to 15 s each on 4 vCPUs (AMD EPYC).", "r²SCAN+U single point, 13 runs (28 atoms, 24 k-points, spin-polarised): 8 to 36 s each on 16 vCPUs, summing to 3.0 min.", "UppASD, classical Heisenberg Monte Carlo temperature scan with the model's ground state and spin waves (2 spins and 12 couplings per cell, supercells of some thousands of spins): 16 s on 16 vCPUs (Intel Xeon).", "Together these used 54 vCPU-minutes."]}}